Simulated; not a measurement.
{"formula": "C10H10F6O", "space_group": "P-1", "property": "orbital make-up of the electronic states", "method": {"name": "r²SCAN+rVV10, with Löwdin's projections of the states", "program": "our DFT code", "known_error": "In our tests on 61 crystals, our DFT code and VASP agreed within 0.05 eV on a centre and 1 point on a share nine times in ten, but another choice of orbitals often changes a share by 10 to 60% of itself, and typically moves a centre by 0.1 eV, or by 0.3 for an early metal's d and 0.7 for a metal's p."}, "notes": ["Our DFT code projects the states on free atoms' orbitals, made orthogonal by Löwdin's method, and our own script averages over energy, so counts and shares are approximate.", "A shell's centre is the mean energy of the middle 80% of its filled states, over all its element's atoms, and its marks are the means around their 10% and 90% points. Its count includes its share of the bonds, so a formally empty shell has one too.", "What a shell has below the lowest energy that is counted, as in the 2s bands of N, O and F, is left out, so its count can be short.", "Energies are from the valence-band top, and states are counted down to −12 eV. A shell may have gaps between its marks, so its centre is a mean and needn't be a level. Weight in a distant band can pull a mark far out, and the centre too.", "The shares of the highest filled and the lowest empty state are means over any states that are degenerate with them. Those within 0.3 eV can differ, since a flatter band nearby can outweigh that state.", "The rest of the states lies in shells that aren't named, such as most elements' outer s, or in no orbital, as between the atoms.", "The remaining notes are on the crystal's structure and ground state.", "In a crystal of molecules, the gap in r²SCAN+rVV10 was typically 35 to 45% narrower than by G₀W₀ in our tests."], "structure": {"cell": {"a": 5.923, "b": 7.733, "c": 10.995, "alpha": 80.12, "beta": 86.78, "gamma": 79.45}, "sites": [["C", "2i", 0.02, 0.24, 0.3766], ["C", "2i", 0.0301, 0.0551, 0.3425], ["C", "2i", 0.065, 0.045, 0.205], ["C", "2i", 0.1317, 0.8505, 0.8775], ["C", "2i", 0.1515, 0.6551, 0.8819], ["C", "2i", 0.2187, 0.6552, 0.6124], ["C", "2i", 0.2421, 0.4541, 0.6124], ["C", "2i", 0.3439, 0.5429, 0.865], ["C", "2i", 0.3575, 0.3551, 0.8446], ["C", "2i", 0.4067, 0.334, 0.7073], ["H", "2i", -0.0048, 0.5989, 0.8942], ["H", "2i", 0.0877, 0.2262, 0.4694], ["H", "2i", 0.087, 0.905, 0.1946], ["H", "2i", 0.0972, 0.8803, 0.9712], ["H", "2i", 0.1303, 0.3192, 0.317], ["H", "2i", 0.1277, 0.9934, 0.6235], ["H", "2i", 0.1723, 0.9646, 0.3913], ["H", "2i", 0.2256, 0.0905, 0.171], ["H", "2i", 0.2943, 0.8928, 0.8459], ["H", "2i", 0.3129, 0.4269, 0.5218], ["O", "2i", 0.3909, 0.721, 0.5918], ["F", "2i", 0.0315, 0.3992, 0.6313], ["F", "2i", 0.156, 0.2992, 0.8799], ["F", "2i", 0.3782, 0.6352, 0.3226], ["F", "2i", 0.4035, 0.1614, 0.6983], ["F", "2i", 0.4494, 0.4056, 0.1511], ["F", "2i", 0.4737, 0.7578, 0.0881]], "relaxed_in": "r²SCAN+rVV10", "starting_structure": "a measured one from the Crystallography Open Database"}, "values": {"filled_shells": {"C 2p": {"electrons_per_atom": 2.6, "centre_eV": -4.9, "lower_mark_eV": -9.3, "upper_mark_eV": -1.3}, "H 1s": {"electrons_per_atom": 0.7, "centre_eV": -4.44, "lower_mark_eV": -9.1, "upper_mark_eV": -1.7}, "O 2p": {"electrons_per_atom": 4.6, "centre_eV": -3.11, "lower_mark_eV": -6.5, "upper_mark_eV": -0.1}, "F 2p": {"electrons_per_atom": 5.2, "centre_eV": -5.57, "lower_mark_eV": -9.0, "upper_mark_eV": -3.3}}, "shares_within_0.3_eV_of_the_valence_band_top_percent": {"O 2p": 49, "C 2p": 37, "F 2p": 7, "H 1s": 4, "the rest": 3}, "shares_within_0.3_eV_of_the_conduction_band_bottom_percent": {"C 2p": 56, "O 2p": 27, "H 1s": 10, "F 2p": 1, "the rest": 6}, "shares_of_the_highest_filled_state_percent": {"O 2p": 57, "C 2p": 31, "F 2p": 5, "H 1s": 3, "the rest": 3}, "shares_of_the_lowest_empty_state_percent": {"C 2p": 54, "O 2p": 26, "H 1s": 12, "F 2p": 1, "the rest": 7}}, "ground_state": {"method": "r²SCAN+rVV10", "program": "our DFT code", "energy_above_hull_meV_per_atom": 284, "magnetic_order": "none"}, "notes_on_the_results": {"notes": ["The remaining notes are on the crystal's structure and ground state.", "Its volume ends 8% smaller than in the measured structure from which it began. The calculation leaves out thermal and zero-point expansion."]}, "run_times": {"this_property": ["Our DFT code, r²SCAN+rVV10 single point with density of states (54 atoms, 60 k-points, 400-point k-mesh for the density of states): 1.9 min on 16 vCPUs (AMD EPYC)."]}}